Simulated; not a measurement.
{"formula": "Rb3TcN3", "space_group": "P2_1/c", "property": "Bader charges", "method": {"name": "r²SCAN, with Bader's analysis of the density", "program": "our DFT code", "known_error": "In our tests on over 100 crystals, our DFT code's and VASP's mean charges of an element differed by 0.01 e in the median, and by about 0.3 e at most, in perchlorates, where our DFT code's match a calculation with all the electrons."}, "notes": ["A Bader charge is not an oxidation state: in a salt it's usually smaller, and in an alloy it also counts how the atoms share the space.", "Our own script averages the atoms' charges, and gives any maximum of the density on a bond between two like atoms of a non-metal or metalloid to those atoms.", "The remaining notes are on the crystal's structure and ground state.", "The gap in r²SCAN is typically 20 to 30% too narrow, by our tests."], "structure": {"cell": {"a": 7.728, "b": 7.002, "c": 11.308, "beta": 95.41}, "sites": [["Rb", "4e", 0.0366, 0.094, 0.1561], ["Rb", "4e", 0.3652, 0.1806, 0.9306], ["Rb", "4e", 0.3631, 0.6798, 0.8065], ["Tc", "4e", 0.1469, 0.5679, 0.0606], ["N", "4e", 0.1007, 0.0637, 0.4077], ["N", "4e", 0.233, 0.6998, 0.5403], ["N", "4e", 0.2767, 0.0674, 0.6676]], "relaxed_in": "r²SCAN", "starting_structure": "a calculated one from the Alexandria database"}, "values": {"mean_charges_e": {"Rb": 0.79, "Tc": 1.65, "N": -1.34}, "mean_basin_volumes_Å3": {"Rb": 26.4, "Tc": 14.2, "N": 19.6}}, "ground_state": {"method": "r²SCAN", "program": "our DFT code", "energy_above_hull_meV_per_atom": 0, "magnetic_order": "none"}, "run_times": {"this_property": ["Our DFT code, r²SCAN single point with Bader charges (28 atoms, 72 k-points): 26 s on 16 vCPUs (Intel Xeon)."]}}